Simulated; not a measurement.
{"defect": "interstitial O", "place": "0.1 Å into the Ge from interface 1, the upper (001) face of Ge under HfO₂", "stack": "HfO₂ on Ge(001)", "series": ["interstitial O in a stack of HfO₂ on Ge(001), by its depth at interface 1, the upper (001) face of Ge under HfO₂"], "model": "The clean cell has 215 atoms and is 11.4 × 11.4 Å in the plane. It repeats 15 Å of Ge and 13 Å of amorphous HfO₂, with no vacuum. The cell is a periodic stack of 15 Å of Ge(001), at its own r²SCAN lattice in the plane, and 13 Å of amorphous HfO₂, of about 10.0 g/cm³. The channel's two faces have 24 Ge–O and 4 Ge–H bonds, and 2 Ge–Ge between their own atoms. The film has just enough oxygen to close every shell. The learned potentials NEP89 and PET-MAD melted the film and cooled it over about 160 ps, with restraints that kept the faces' chosen bonds, the layers and a small dipole, and kept it from crystallising. It was chosen from several such quenches for a clean gap and a weak field in the channel, in r²SCAN. r²SCAN made and undid 12 defects in it, to let it settle, and relaxed its atoms and its period. A real interface has many local structures, and this is only one model.", "method": "Plane-wave PAW DFT in our DFT code, with waves that fade out about a cutoff of 510 eV and end at 561, the one k-point (¼, ¼, ¼) and 0.01 eV of Gaussian smearing. The meta-GGA r²SCAN and the screened hybrid HSE06 each relaxed all the atoms, at a fixed lattice. The learned potential PET-MAD, which knows no charge, relaxed 120 starts near this site and proposed 27 forms. Rough neutral single points, and then the relaxed states' orbitals, suggested which charges could be stable with the Fermi level between about -1.6 and 2.5 eV on HSE06's scale below. No charge past ±4 was tried, nor past ±2 in a cell that differs from the clean one only by an O atom or an added H. r²SCAN relaxed the likeliest forms, and some that were built by rule, with the charge +2, +1, 0, −1 or −2. In each charge that it held, it also relaxed any new form among the lowest two that another learned potential found from those forms and 32 or more distortions. That search had two rounds, whose starts and forms are counted together, repeats included. The second had more and other distortions, and handed up to twice as many forms to r²SCAN. A state had counted only by a dangling bond that the defect had made further out, so its charge and those beside it then had two more rounds of the search from distortions. At the last, one or more charges were also relaxed from the next charge's atoms. HSE06 relaxed the lowest of them and further starts, with the charge +1, 0, −1 or −2. Each charge's lowest state was then solved again, in every functional, with a free spin and a search for lower electronic states. A charge counts only if it stays at the defect. Its periodic images are removed by this study's own solution of Komsa and Pasquarello's model, with a Gaussian charge and a fitted dipole between layers of calculated permittivity, lined up at the far atoms. As a check, HSE06 relaxed each state again in a cell of twice the area, without that search. A layer's band edges are calculated apart, in the same functional on a k-mesh, and lined up by the potential at its inner atoms. They are the bulk material's, and lack a thin layer's confinement, though a monolayer's are those of the lone sheet. A crystal's have r²SCAN's shift from spin–orbit coupling, which nothing else has, and a glass's lie in the tails of its bands. No energy has vibrations or temperature.", "known_errors": "Against 10 measured levels of dangling bonds at Si and SiC under SiO₂, HSE06 was 0.58 eV off on average (28% of the gap). That failed our check, as it did no better between like cases than predicting no change. On Si its +1/0 levels were on average 0.31 eV too low (28%), and its 0/−1 levels 0.13 eV too high (12%). On SiC those of a C adatom over a second-layer C, which may not be the measured centre, were 2.01 eV too high (62%). Against 46 measured levels of main-group defects in bulk crystals, placed in the middle of such stacks' channels, HSE06 gave a value for 43, and was 0.13 eV off on average (7% of the gap). That missed our marks, but beat predicting no change between like cases. Against 24 measured levels of transition metals placed likewise, HSE06 was 0.18 eV off on average (13% of the gap). That passed our check. Against 9 measured levels in insulators, which are less surely assigned, HSE06 gave a value for 7, and was 0.54 eV off on average (8% of the insulator's calculated gap), mostly too low. That missed our marks, but beat predicting no change between like cases. Against 36 measured valence offsets at insulators, HSE06 was 0.73 eV off on average (36% of their size), mostly too low. That missed our marks, but beat predicting no change between like cases. HSE06's isotropic hyperfine couplings were a median of 22% from 9 measured ones. That missed our marks, but beat predicting no change between like cases. This stack's HSE06 barrier for holes from Ge into amorphous HfO₂, as a mean over its interfaces, is 0.86 eV (32%) under the median of 6 laboratories' measurements, which span 0.6 eV. This stack's HSE06 barrier for electrons from Ge into amorphous HfO₂, as a mean over its interfaces, is 1.05 eV (53%) over the median of 3 laboratories' measurements. A 4×4 k-mesh moved r²SCAN's formation energies of seven defects by up to 0.03 eV (about 1%) in a stack on Si that is 12 Å wide, and a Si vacancy's by 0.18 eV (about 5%) in one of 11 Å. The search for forms had one round unless the method says two, and it can miss a lower one, above all in a glass. After one round, a harder search put some charge over 0.1 eV lower in r²SCAN in 18 of 70 random defects, by 0.55 eV on average (19% of those formation energies) and up to 1.3. After two, a third round did so in 8 of 50 others, by 0.47 eV on average (23% of those formation energies) and up to 1.0. A state with fewer than two unpaired electrons had our DFT code's light search for lower electronic states, and its standard one lowered none of 180 such states. In 139 defects, VASP's r²SCAN levels on the same structures differed by 0.02 eV on average (0.8% of the first layer's HSE06 gap).", "notes": ["In HSE06's charge −1 and −2 the defect's rebonding has left Ge75 short of a bond, about 5 Å away and 1.8 Å into the Ge from interface 1, the upper (001) face of Ge under HfO₂. In HSE06's charge −1 and −2 the defect's rebonding has left Ge77 short of a bond, about 5 Å away and 2.0 Å into the Ge from interface 1, the upper (001) face of Ge under HfO₂. A carrier on such an atom counts as staying at the defect, but the place given and the model of the images don't follow it there. ", "In charge −1 it lies 1.2 Å into the amorphous HfO₂ from interface 1, the upper (001) face of Ge under HfO₂.", "In charge −2 it lies 1.2 Å into the amorphous HfO₂ from interface 1, the upper (001) face of Ge under HfO₂.", "In the cell of twice the area, the stack rearranged far from the defect in charge −1 and −2, so that gives no check."], "conventions": "Edges, levels and orbitals count from each functional's own valence edge of Ge, where that layer comes nearest to the defect. A formation energy has the Fermi level there, and exchanges atoms with O₂ molecules. Atoms keep their numbers in the clean stack. The near atoms' places count from the defect's centre, with z across the layers. Each is at its periodic image nearest that, so a bond may cross the cell's edge. An IAO charge is an atom's charge in our DFT code's intrinsic atomic orbitals. A distortion includes any shift of whole layers against each other, which so small a cell can exaggerate.", "band_edges_eV": {"HSE06": {"Ge": {"valence": 0.0, "conduction": 0.67}, "amorphous HfO₂": {"valence": -1.89, "conduction": 3.67}}, "HISS": {"Ge": {"valence": 0.0, "conduction": 0.93}, "amorphous HfO₂": {"valence": -2.2, "conduction": 4.15}}, "TASK": {"Ge": {"valence": 0.0, "conduction": 0.73}, "amorphous HfO₂": {"valence": -1.46, "conduction": 3.85}}, "r²SCAN": {"Ge": {"valence": 0.0, "conduction": 0.26}, "amorphous HfO₂": {"valence": -1.35, "conduction": 3.09}}, "G₀W₀ from HSE06, in the bulk crystal, on HSE06's scale, with no like correction to the defect's levels": {"known_error": "G₀W₀'s edges aren't shown to be better than the hybrids'.", "Ge": {"valence": -0.51, "conduction": 0.27}}}, "lowest held charges as the Fermi level rises through the gap of Ge": {"HSE06": ["0", "−2"], "HISS": ["0", "−2"], "TASK": ["0", "−2"], "r²SCAN": ["0", "−1", "−2"]}, "charge_transition_levels": [{"charges": "0/−1", "eV": {"HSE06": 0.53, "HISS": 0.95, "TASK": 0.58, "r²SCAN": 0.18}, "against Ge": {"in the gap": ["HSE06", "TASK", "r²SCAN"], "over the conduction edge": ["HISS"]}, "in_HSE06": {"both_charges_can_be_the_lowest": false, "note": "The two charges differ in their bonds, so the distortion and any relaxation energy include that rebonding, which may have a barrier.", "from the edges of Ge, eV": {"over_valence": 0.53, "under_conduction": 0.14}, "from the edges of amorphous HfO₂, eV": {"over_valence": 2.41, "under_conduction": 3.14}, "at the fixed atoms of charge −1": {"vertical_level_eV": 0.0, "relaxation_energy_eV": 0.53}}}, {"charges": "0/−2", "eV": {"HSE06": 0.44, "HISS": 0.75, "TASK": 0.42, "r²SCAN": 0.2}, "against Ge": {"in the gap": ["HSE06", "HISS", "TASK", "r²SCAN"]}, "in_HSE06": {"both_charges_can_be_the_lowest": true, "note": "The two charges differ in their bonds, so the distortion and any relaxation energy include that rebonding, which may have a barrier.", "from the edges of Ge, eV": {"over_valence": 0.44, "under_conduction": 0.22}, "from the edges of amorphous HfO₂, eV": {"over_valence": 2.33, "under_conduction": 3.22}}}, {"charges": "−1/−2", "eV": {"HSE06": 0.36, "HISS": 0.54, "TASK": 0.26, "r²SCAN": 0.22}, "against Ge": {"in the gap": ["HSE06", "HISS", "TASK", "r²SCAN"]}, "in_HSE06": {"both_charges_can_be_the_lowest": false, "mass_weighted_distortion_angstrom_root_u": 2.9, "from the edges of Ge, eV": {"over_valence": 0.36, "under_conduction": 0.31}, "from the edges of amorphous HfO₂, eV": {"over_valence": 2.24, "under_conduction": 3.31}, "at the fixed atoms of charge −1": {"vertical_level_eV": 0.54, "relaxation_energy_eV": 0.19}}}], "U = E(q+1) + E(q−1) − 2E(q), in eV, by q": {"−1": {"HSE06": -0.17, "HISS": -0.41, "TASK": -0.32, "r²SCAN": 0.03}}, "charge_states": [{"charge": "0", "formation_energy_eV": {"HSE06": -1.82, "HISS": -2.08, "r²SCAN": -2.01}, "in_HSE06": {"net_spin_moment_mu_B": 0, "atoms": [{"atom": "O216", "bonds_angstrom": {"Ge83": 1.76, "Ge86": 1.766}, "bond_angles_degrees": [138.8], "iao_charge": -0.81}, {"atom": "Ge83", "bonds_angstrom": {"H94": 1.51, "O216": 1.76, "Ge73": 2.392, "Ge80": 2.414}, "bond_angles_degrees": [97.3, 105.5, 109.6, 111.9, 113.0, 119.3], "iao_charge": 0.63, "iao_charge_in_the_clean_stack": 0.07}, {"atom": "Ge86", "bonds_angstrom": {"O97": 1.736, "O216": 1.766, "Ge78": 2.445, "Ge77": 2.466}, "bond_angles_degrees": [98.7, 101.0, 107.5, 111.4, 116.1, 122.0], "iao_charge": 0.93, "iao_charge_in_the_clean_stack": 0.52}], "new_bonds_angstrom": {"Ge83–O216": 1.76, "Ge86–O216": 1.77, "H94–Hf203": 2.36}, "broken_bonds_angstrom": {"Ge83–Ge86": 3.3}, "largest_move_of_a_host_atom_angstrom": {"within 5 Å": 1.15, "beyond": 0.14}, "included_correction_for_periodic_images_eV": 0.0, "near_atoms_angstrom": {"O216": [0.0, 0.0, 0.0], "Ge83": [0.94, 1.34, -0.65], "Ge86": [-1.38, -1.0, -0.46], "O97": [-2.07, -1.24, 1.11], "H94": [1.59, 2.1, 0.48], "O120": [-1.88, 1.82, 1.62], "Ge73": [2.52, 0.03, -1.88], "Ge78": [-0.26, -2.81, -1.66], "O174": [1.27, 1.5, 2.82], "Ge80": [-0.41, 2.96, -1.82], "Ge77": [-3.0, 0.03, -2.01], "Ge65": [1.07, -1.41, -3.23], "Hf139": [-2.92, 0.07, 2.41], "O89": [2.54, -2.79, 0.42], "O146": [0.11, -0.66, 3.9], "Ge82": [3.68, -1.58, -0.39], "Hf205": [-0.5, 2.57, 3.1]}}, "change of HSE06's formation energy in a cell of twice the area, eV": -0.03, "higher_forms_without_the_electronic_search": {"r²SCAN": [{"eV_higher": 0.22, "net_spin_moment_mu_B": 0, "new_bonds_angstrom": {"Ge81–O216": 1.88, "Ge86–O216": 1.88, "O103–Hf199": 2.53, "Hf122–O216": 2.25, "Hf131–O198": 2.3, "Hf162–O178": 2.74, "Hf166–O173": 2.46}, "broken_bonds_angstrom": {"Ge75–Ge81": 3.14, "Ge77–Ge86": 3.1, "O93–Hf137": 3.41, "O97–Hf122": 3.4, "O111–Hf160": 3.12, "Hf119–O125": 2.85, "Hf119–O192": 3.04, "Hf153–O198": 2.98, "O176–Hf199": 2.96}}, {"eV_higher": 1.63, "net_spin_moment_mu_B": 0, "new_bonds_angstrom": {"Ge82–O216": 1.8, "Ge83–O216": 1.81}, "broken_bonds_angstrom": {"Ge74–Ge82": 3.13, "Ge80–Ge83": 2.99}}]}}, {"charge": "−1", "formation_energy_eV": {"HSE06": -1.3, "HISS": -1.13, "r²SCAN": -1.82}, "in_HSE06": {"net_spin_moment_mu_B": 1, "atoms": [{"atom": "O216", "bonds_angstrom": {"Ge81": 1.868, "Ge86": 1.902, "Hf122": 2.22}, "bond_angles_degrees": [106.5, 121.0, 125.8], "iao_charge": -0.8}, {"atom": "Ge75", "bonds_angstrom": {"Ge66": 2.455, "Ge67": 2.492, "Ge84": 2.499}, "bond_angles_degrees": [99.6, 104.6, 111.6], "iao_charge": -0.11, "iao_charge_in_the_clean_stack": -0.13}, {"atom": "Ge81", "bonds_angstrom": {"O92": 1.71, "O89": 1.826, "O216": 1.868, "Ge78": 2.556}, "bond_angles_degrees": [88.2, 97.2, 103.2, 111.8, 122.1, 123.0], "iao_charge": 1.15, "iao_charge_in_the_clean_stack": 0.92}, {"atom": "Ge77", "bonds_angstrom": {"Ge87": 2.444, "Ge72": 2.451, "Ge69": 2.456}, "bond_angles_degrees": [93.1, 100.7, 106.4], "iao_charge": -0.14, "iao_charge_in_the_clean_stack": -0.12}, {"atom": "Ge86", "bonds_angstrom": {"O97": 1.721, "O216": 1.902, "Ge78": 2.482, "Ge83": 2.496}, "bond_angles_degrees": [89.6, 94.5, 107.4, 108.3, 120.2, 127.8], "iao_charge": 0.82, "iao_charge_in_the_clean_stack": 0.52}, {"atom": "O93", "bonds_angstrom": {"Ge82": 1.71, "Hf214": 2.069}, "bond_angles_degrees": [142.5], "iao_charge": -0.8, "iao_charge_in_the_clean_stack": -0.8}, {"atom": "Hf137", "bonds_angstrom": {"O167": 2.007, "O172": 2.008, "O115": 2.048, "O211": 2.051, "O186": 2.086, "O89": 2.475}, "iao_charge": 1.53, "iao_charge_in_the_clean_stack": 1.56}, {"atom": "O111", "bonds_angstrom": {"Hf129": 1.998, "Hf142": 2.045}, "bond_angles_degrees": [158.2], "iao_charge": -0.79, "iao_charge_in_the_clean_stack": -0.79}], "new_bonds_angstrom": {"Ge81–O216": 1.87, "Ge86–O216": 1.9, "O103–Hf199": 2.55, "Hf119–O148": 2.14, "Hf122–O216": 2.22, "Hf131–O198": 2.28, "Hf162–O178": 2.74, "Hf166–O173": 2.5}, "broken_bonds_angstrom": {"Ge75–Ge81": 3.15, "Ge77–Ge86": 3.0, "O93–Hf137": 3.38, "O111–Hf160": 3.12, "Hf119–O125": 2.91, "Hf119–O192": 3.07, "Hf153–O198": 2.99, "O176–Hf199": 3.0, "O180–Hf214": 2.85}, "largest_move_of_a_host_atom_angstrom": {"within 5 Å": 0.84, "beyond": 0.62}, "hirshfeld_spins": {"Ge75": 0.28, "Ge77": 0.12, "Ge81": 0.05, "Ge76": 0.05}, "hyperfine_couplings_MHz": [{"atom": "Ge75", "isotope": "Ge-73", "isotropic": -105.5, "principal_values": [-136.2, -90.6, -89.7]}, {"atom": "Ge77", "isotope": "Ge-73", "isotropic": -54.8, "principal_values": [-68.2, -48.3, -47.8]}, {"atom": "Ge86", "isotope": "Ge-73", "isotropic": -52.7, "principal_values": [-57.5, -50.5, -50.1]}, {"atom": "Ge81", "isotope": "Ge-73", "isotropic": -48.5, "principal_values": [-53.0, -46.7, -45.9]}], "localised_orbitals": [{"eV": -0.02, "spin": "up", "filling": 1.0, "share_on_the_near_atoms": 0.62, "largest_shares": {"Ge75": 0.16, "Ge77": 0.12, "Ge76": 0.05, "Ge86": 0.04}}, {"eV": 0.59, "spin": "down", "filling": 0.0, "share_on_the_near_atoms": 0.69, "largest_shares": {"Ge75": 0.23, "Ge77": 0.1, "Ge76": 0.05, "Ge84": 0.05}}], "included_correction_for_periodic_images_eV": 0.01, "near_atoms_angstrom": {"Ge83": [0.56, 1.01, -0.52], "Ge86": [-0.79, -1.04, -0.04], "H94": [1.15, 1.47, 0.79], "O216": [0.16, -2.08, 1.24], "O97": [-2.22, -0.92, 0.91], "Ge73": [2.38, 0.02, -1.81], "O120": [-1.8, 1.9, 1.62], "Ge78": [-0.25, -2.72, -1.78], "Ge80": [-0.44, 2.82, -1.81], "O174": [1.35, 1.56, 2.83], "Ge77": [-2.97, -0.17, -1.9], "Ge81": [1.12, -3.36, 0.27], "Ge65": [1.09, -1.38, -3.34], "Hf139": [-2.92, 0.17, 2.4], "O89": [2.78, -2.66, 0.59], "O146": [0.2, -0.55, 3.86], "Ge82": [3.78, -1.51, -0.46], "Ge72": [-1.88, 1.48, -3.34], "Hf205": [-0.44, 2.67, 3.11], "Hf122": [-0.49, -2.48, 3.33], "O211": [3.42, -0.77, 2.84], "Ge87": [-4.35, 1.5, -0.79], "O115": [1.61, -2.8, 3.64], "O92": [0.86, -4.8, 1.16], "O93": [4.92, -0.8, 0.6], "Hf137": [3.54, -2.82, 2.94], "Ge67": [1.06, 4.32, -3.12], "Hf214": [5.08, 0.43, 2.25], "Ge69": [-4.65, -1.3, -3.29], "Ge75": [2.38, -5.42, -1.75], "O172": [3.23, -4.78, 2.6], "Ge84": [4.14, 4.77, -0.4], "Ge66": [3.81, -4.25, -3.37], "O186": [5.44, -3.44, 2.36], "O167": [3.95, -2.99, 4.89], "Hf129": [4.79, -0.82, 8.97], "Hf142": [-4.3, 2.2, 10.2], "O111": [-5.6, 0.65, 9.92]}}, "higher_forms_without_the_electronic_search": {"HSE06": [{"eV_higher": 1.53, "net_spin_moment_mu_B": 1, "new_bonds_angstrom": {"Ge82–O216": 1.8, "Ge83–O216": 1.82}, "broken_bonds_angstrom": {"Ge74–Ge82": 3.06, "Ge80–Ge83": 2.95}}], "r²SCAN": [{"eV_higher": 1.49, "net_spin_moment_mu_B": 1, "new_bonds_angstrom": {"Ge82–O216": 1.81, "Ge83–O216": 1.83}, "broken_bonds_angstrom": {"Ge74–Ge82": 3.04, "Ge80–Ge83": 2.94}}]}}, {"charge": "−2", "formation_energy_eV": {"HSE06": -0.94, "HISS": -0.59, "r²SCAN": -1.61}, "in_HSE06": {"net_spin_moment_mu_B": 0, "atoms": [{"atom": "O216", "bonds_angstrom": {"Ge81": 1.891, "Ge86": 1.93, "Hf122": 2.163}, "bond_angles_degrees": [105.3, 120.7, 126.0], "iao_charge": -0.8}, {"atom": "Ge75", "bonds_angstrom": {"Ge66": 2.471, "Ge84": 2.489, "Ge67": 2.509}, "bond_angles_degrees": [96.3, 99.7, 107.3], "iao_charge": -0.21, "iao_charge_in_the_clean_stack": -0.13}, {"atom": "Ge81", "bonds_angstrom": {"O92": 1.717, "O89": 1.838, "O216": 1.891, "Ge78": 2.5}, "bond_angles_degrees": [88.0, 95.5, 100.2, 111.3, 122.6, 124.3], "iao_charge": 1.12, "iao_charge_in_the_clean_stack": 0.92}, {"atom": "Ge77", "bonds_angstrom": {"Ge87": 2.437, "Ge72": 2.451, "Ge69": 2.463}, "bond_angles_degrees": [92.3, 99.0, 105.4], "iao_charge": -0.2, "iao_charge_in_the_clean_stack": -0.12}, {"atom": "Ge86", "bonds_angstrom": {"O97": 1.726, "O216": 1.93, "Ge78": 2.437, "Ge83": 2.493}, "bond_angles_degrees": [89.0, 92.8, 107.6, 108.0, 120.4, 128.3], "iao_charge": 0.79, "iao_charge_in_the_clean_stack": 0.52}, {"atom": "O93", "bonds_angstrom": {"Ge82": 1.714, "Hf214": 2.061}, "bond_angles_degrees": [143.0], "iao_charge": -0.8, "iao_charge_in_the_clean_stack": -0.8}, {"atom": "Hf137", "bonds_angstrom": {"O172": 2.01, "O167": 2.019, "O211": 2.053, "O115": 2.053, "O186": 2.086, "O89": 2.433}, "iao_charge": 1.53, "iao_charge_in_the_clean_stack": 1.56}, {"atom": "O111", "bonds_angstrom": {"Hf129": 2.0, "Hf142": 2.044}, "bond_angles_degrees": [158.1], "iao_charge": -0.79, "iao_charge_in_the_clean_stack": -0.79}], "new_bonds_angstrom": {"Ge81–O216": 1.89, "Ge86–O216": 1.93, "O103–Hf199": 2.57, "Hf119–O148": 2.15, "Hf122–O216": 2.16, "Hf131–O198": 2.28, "Hf162–O178": 2.73, "Hf166–O173": 2.52}, "broken_bonds_angstrom": {"Ge75–Ge81": 3.0, "Ge77–Ge86": 2.93, "O93–Hf137": 3.34, "O111–Hf160": 3.12, "Hf119–O125": 2.93, "Hf119–O192": 3.0, "Hf153–O198": 2.98, "O176–Hf199": 2.99, "O180–Hf214": 2.85}, "largest_move_of_a_host_atom_angstrom": {"within 5 Å": 0.82, "beyond": 0.59}, "included_correction_for_periodic_images_eV": 0.05, "near_atoms_angstrom": {"Ge83": [0.53, 1.02, -0.54], "Ge86": [-0.81, -1.03, -0.06], "H94": [1.14, 1.51, 0.76], "O216": [0.15, -2.06, 1.25], "O97": [-2.22, -0.93, 0.93], "Ge73": [2.37, 0.02, -1.81], "O120": [-1.8, 1.9, 1.62], "Ge78": [-0.25, -2.7, -1.74], "Ge80": [-0.44, 2.85, -1.84], "Ge77": [-2.94, -0.17, -1.88], "O174": [1.34, 1.57, 2.83], "Ge81": [1.1, -3.37, 0.26], "Ge65": [1.08, -1.39, -3.33], "Hf139": [-2.92, 0.17, 2.4], "O89": [2.77, -2.67, 0.6], "O146": [0.2, -0.56, 3.85], "Ge82": [3.76, -1.52, -0.47], "Hf205": [-0.45, 2.67, 3.1], "Ge72": [-1.9, 1.5, -3.34], "Hf122": [-0.49, -2.47, 3.27], "O211": [3.42, -0.78, 2.84], "Ge87": [-4.35, 1.5, -0.81], "O115": [1.61, -2.82, 3.64], "O92": [0.8, -4.76, 1.21], "O93": [4.9, -0.82, 0.61], "Hf137": [3.52, -2.82, 2.9], "Ge67": [1.12, 4.35, -3.09], "Hf214": [5.08, 0.43, 2.24], "Ge69": [-4.64, -1.29, -3.27], "Ge75": [2.33, -5.35, -1.64], "O172": [3.21, -4.78, 2.58], "Ge84": [4.13, 4.77, -0.45], "Ge66": [3.79, -4.3, -3.33], "O186": [5.43, -3.45, 2.34], "O167": [3.95, -2.99, 4.87], "Hf129": [4.8, -0.83, 8.96], "Hf142": [-4.3, 2.2, 10.19], "O111": [-5.6, 0.65, 9.92]}}, "higher_forms_without_the_electronic_search": {"HSE06": [{"eV_higher": 1.61, "net_spin_moment_mu_B": 0, "new_bonds_angstrom": {"Ge82–O216": 1.8, "Ge83–O216": 1.84}, "broken_bonds_angstrom": {"Ge74–Ge82": 2.97, "Ge80–Ge83": 2.87}}], "r²SCAN": [{"eV_higher": 1.58, "net_spin_moment_mu_B": 0, "new_bonds_angstrom": {"Ge82–O216": 1.81, "Ge83–O216": 1.85}, "broken_bonds_angstrom": {"Ge74–Ge82": 2.96, "Ge80–Ge83": 2.86}}]}}], "to_add_to_HSE06's_formation_energies_eV": {"with O from amorphous HfO₂ that is in equilibrium with the element Hf": 5.2}, "charges_tried_and_not_held": {"HSE06": {"+1": "a hole lay in the stack's own filled states, wholly or in part"}, "r²SCAN": {"+2": "the charge or a change of bonds went elsewhere in the stack", "+1": "the charge or a change of bonds went elsewhere in the stack"}}, "agreement_of_the_functionals": {"formation_energies_of_one_sign": "3 of 3"}, "run_times": ["r²SCAN relaxation in our DFT code (215 atoms): 202 s on 16 vCPUs (AMD EPYC).", "search of the defect's forms with the learned potential PET-MAD, 2 runs (216 atoms): 381 to 763 s each on 16 vCPUs (AMD EPYC).", "r²SCAN single point with a search for lower states in our DFT code (215 atoms): 225 s on 32 vCPUs (AMD EPYC).", "r²SCAN rough single points on the proposed forms in our DFT code, 8 runs (216 atoms): 69 to 514 s each on 16 vCPUs (AMD EPYC 9755, Intel Xeon 6975P-C, Intel Xeon Platinum 8259CL).", "r²SCAN relaxation in our DFT code, 27 runs (215 to 216 atoms): 14 to 38 s each on one H100.", "relaxations with a learned potential, and not DFT, 9 runs (216 atoms): 8 to 30 s each on one shared H100.", "r²SCAN single point with a search for lower states in our DFT code, 5 runs (216 atoms): 18 to 19 s each on one H100.", "HSE06 relaxation in our DFT code (215 atoms): 27 s on one H200.", "HSE06 single point with a search for lower states in our DFT code (215 atoms): 64 s on one H200.", "HSE06 relaxation in our DFT code, 10 runs (216 to 431 atoms): 23 to 171 s each on one H100.", "HSE06 single point with a search for lower states in our DFT code, 7 runs (216 atoms): 65 to 85 s each on one H100.", "HISS single point with a search for lower states in our DFT code, 3 runs (216 atoms): 86 to 103 s each on one H100.", "HISS single point with a search for lower states in our DFT code (215 atoms): 97 s on one H200.", "TASK single point with a search for lower states in our DFT code, 3 runs (216 atoms): 19 s each on one H100.", "TASK single point with a search for lower states in our DFT code (215 atoms): 187 s on 32 vCPUs (AMD EPYC)."]}